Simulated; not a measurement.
{"formula": "Sc5Mg4Rh", "space_group": "P4/mmm", "property": "relaxed structure and formation energy", "method": {"name": "r²SCAN", "program": "dft", "known_error": "On alloys and other crystals with few anions or none in our tests, it missed measured formation enthalpies by 0.05 eV per atom and volumes by 1.5% on average. Its competing phases and elements may have used any of our builds. Put on one zero, their energies agreed within 0.13 meV per atom in nine of ten, but about one magnetic run in fifty ended in another state."}, "notes": ["The hull is built from a list of measured and predicted phases of these elements, in the same method. Most of those were relaxed by a learned potential and then loosely by DFT, which in a few left the potential's cell as it was.", "In our tests the cohesive energies of 22 transition metals missed by 0.4 eV per atom on average, and a compound carries its elements' errors in proportion.", "The states at the Fermi level are averaged over about 0.1 eV.", "A label such as Sc1 counts that element's sites, in the structure's order.", "The formation energy is relative to hcp Sc (ferromagnetic in r²SCAN, unlike the real metal; the moments lower that metal by about 40 meV per Sc atom), hcp Mg and fcc Rh.", "Our list of phases has no other structure of this formula, so none was compared."], "caution": "Some of these results are doubtful; see the notes after them.", "values": {"formation_energy_eV_per_atom": -0.23, "energy_above_hull_meV_per_atom": 17, "cohesive_energy_eV_per_atom": 3.47, "band_gap_eV": 0.0, "states_at_fermi_level_per_eV_per_atom": 0.83, "unenhanced_sommerfeld_coefficient_mJ_per_K2_per_mol_of_atoms": 1.96, "density_g_per_cm3": 3.22, "volume_Å3_per_atom": 21.88, "magnetic_order": "ferrimagnetic", "kind_of_order_is_decided_in_this_method": false, "net_moment_μB_per_formula_unit": 0.42, "dimensions_of_bonding": 3, "is_polar": false, "nearest_neighbours_Å": {"Sc–Rh": 2.81, "Sc–Mg": 3.12}, "neighbours": {"Sc1": "8 Mg at 3.13 Å and 4 Sc at 3.36 Å [cuboctahedron]", "Sc2": "8 Mg (4 at 3.12 and 4 at 3.13 Å) and 4 Sc at 3.36 Å [cuboctahedron]", "Sc3": "4 Rh at 2.81 Å, 5 Sc (1 at 3.02 and 4 at 3.36 Å) and 4 Mg at 3.17 Å", "Mg1": "8 Sc at 3.13 Å and 4 Mg at 3.36 Å [cuboctahedron]", "Mg2": "8 Sc (4 at 3.12 and 4 at 3.17 Å) and 4 Mg at 3.36 Å", "Rh": "8 Sc at 2.81 Å [cube]"}, "shortest_distances_of_other_pairs_Å": {"Rh–Rh": 3.36, "Mg–Rh": 3.61}, "lowest_mixture_of_other_formulas": [{"formula": "Sc11Rh4", "space_group": "Fm-3m", "share_of_atoms": 0.375, "formation_energy_eV_per_atom": -0.601, "structure_is_by_analogy": true}, {"formula": "ScMg3", "space_group": "P6_3/mmc", "share_of_atoms": 0.35, "formation_energy_eV_per_atom": -0.033, "structure_is_from": "the Materials Project"}, {"formula": "ScMg", "space_group": "Pm-3m", "share_of_atoms": 0.275, "formation_energy_eV_per_atom": -0.039, "structure_is_from": "the Materials Project"}], "energy_above_that_mixture_meV_per_atom": 17}, "structure": {"cell": {"a": 3.356, "c": 19.425}, "sites": [["Sc", "1a", 0, 0, 0], ["Sc", "2g", 0, 0, 0.21], ["Sc", "2g", 0, 0, 0.4223], ["Mg", "2h", 0.5, 0.5, 0.1049], ["Mg", "2h", 0.5, 0.5, 0.3141], ["Rh", "1d", 0.5, 0.5, 0.5]], "relaxed_in": "r²SCAN", "before_relaxation": {"source": "a calculated one from the Alexandria database", "space_group": "P4/mmm", "cell": {"a": 3.206, "c": 21.556}, "sites": [["Sc", "1a", 0, 0, 0], ["Sc", "2g", 0, 0, 0.2113], ["Sc", "2g", 0, 0, 0.4245], ["Mg", "2h", 0.5, 0.5, 0.1053], ["Mg", "2h", 0.5, 0.5, 0.3147], ["Rh", "1d", 0.5, 0.5, 0.5]]}}, "notes_on_the_results": {"notes": ["DFT reaches this structure both by itself and after a learned potential has taken the relaxation's first steps. No distortion of lower symmetry was looked for, except any that an order of spins or orbitals brings, so the crystal may be unstable against one.", "The magnetic order is undecided, since the lowest states are too close to rank with confidence. DFT often gives a metal weak moments that the real one lacks, so this one's may not be real."]}, "run_times": {"relaxation_and_ground_state": ["The learned potential PET-MAD, first guess at the structure, which DFT may not use (10 atoms): 13 s on 4 vCPUs (AMD EPYC).", "r²SCAN single point, 14 runs (10 atoms): from 9 s (196 k-points, light settings) to 35 s (196 k-points, spin-polarised, light settings) on 4 vCPUs (AMD EPYC), summing to 5.1 min.", "r²SCAN single point, 17 runs (spin-polarised): from 15 s (20 atoms, 98 k-points, light settings) to 2.5 min (40 atoms, 72 k-points, light settings) on 16 vCPUs (AMD EPYC), summing to 8.6 min.", "r²SCAN relaxation (10 atoms, 162 k-points, spin-polarised, 7 steps): 27 s on 16 vCPUs (AMD EPYC).", "r²SCAN relaxation, 2 runs (10 atoms): 17 s (64 k-points, 5 steps) and 19 s (72 k-points, 7 steps) on 4 vCPUs (AMD EPYC).", "r²SCAN single point with band energies (10 atoms, 484 k-points, bands at 126 k-points, spin-polarised): 25 s on 16 vCPUs (AMD EPYC).", "Together these used 2.9 vCPU-hours."]}}